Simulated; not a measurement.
{"formula": "Be2SiO4", "space_group": "R-3", "property": "an error bar on a formation energy", "method": {"name": "BEEF-vdW's ensemble, starting from the crystal as relaxed in r²SCAN", "program": "VASP 6.6.1", "settings": {"compare": "elements"}, "run_in": "BEEF-vdW", "as_run": ["Energies in BEEF-vdW, by VASP. Each spread is one standard deviation over its ensemble of functionals, with the structures and densities held.", "The crystal was relaxed again in BEEF-vdW, and its volume grew by 3.5%."], "by_quantity": ["formation energy: BEEF-vdW, with its ensemble's spread"], "in_general": "The crystal, its elements and competing phases are relaxed in BEEF-vdW, which has an ensemble of variants (Wellendorff et al., 2012). All variants are GGAs with the same dispersion, so their spread misses shared errors. Of our 124 nonmagnetic compounds, 65% had a measured enthalpy within one spread. BEEF-vdW's formation enthalpies averaged 0.18 eV per atom too shallow for insulators, 0.12 for carbides, nitrides and borides, and about right for intermetallics. VASP gives the energies, their parts, forces and stresses, and ASE makes the ensemble's members from the parts. Our own scripts step the structures to their minima, take differences between phases, and work out the members' spread and shares."}, "notes": ["Energies in BEEF-vdW, by VASP. Each spread is one standard deviation over its ensemble of functionals, with the structures and densities held.", "It wasn't set against any competing phase."], "structure": {"cell": {"a": 12.465, "c": 8.241}, "sites": [["Be", "18f", 0.0156, 0.21, 0.4156], ["Be", "18f", 0.0174, 0.2117, 0.0844], ["Si", "18f", 0.0159, 0.2115, 0.7499], ["O", "18f", 0, 0.6671, 0.5834], ["O", "18f", 0.0868, 0.2089, 0.5847], ["O", "18f", 0.0881, 0.2095, 0.2498], ["O", "18f", 0.0877, 0.2098, 0.9152]], "relaxed_in": "r²SCAN", "starting_structure": "a measured one from the Crystallography Open Database"}, "values": {"formation_energy_in_BEEF-vdW_in_eV_per_atom": -2.776, "spread_of_the_formation_energy_over_BEEF-vdW's_ensemble_in_eV_per_atom": 0.289}, "notes_on_the_results": {"notes": ["The crystal was relaxed again in BEEF-vdW, and its volume grew by 3.5%.", "Formation energy: −2.776 eV per atom, with a spread of 0.289, from hcp Be (space group P6_3/mmc), Si (space group Fd-3m) and O₂ molecules."], "on_the_method": {"uncertainty_of_the_calculation": {"formation energy": "0.29 eV per atom"}}}, "run_times": {"this_calculation": ["VASP, BEEF-vdW single point, 2 runs (42 atoms): 53 s (3×3×3 k-mesh, light settings) and 3.8 min (4×4×4 k-mesh) on 32 vCPUs.", "The learned potential PET-OMat, finite-difference Hessian to precondition DFT's relaxation (42 atoms): 12 s on 4 vCPUs (Intel Xeon).", "VASP, BEEF-vdW relaxation (42 atoms, 3×3×3 k-mesh, 4 steps): 7.3 min on 32 vCPUs (AMD EPYC).", "VASP, BEEF-vdW single point with its error ensemble (42 atoms, 4×4×4 k-mesh): 3.2 min on 32 vCPUs (AMD EPYC).", "VASP, BEEF-vdW single point with its error ensemble, 3 runs (2 atoms): from 12 s (7,935 k-points) to 4.4 min (1 k-point, spin-polarised) on 16 vCPUs (AMD EPYC), summing to 5.0 min.", "Together these used 9.4 vCPU-hours."]}}